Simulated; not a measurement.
{"material": "A free film of wurtzite (P6₃mc) AlN with (0001) faces, 10 layers of cations thick, in a 2×2 cell, at its crystal's own lattice, with 3 × (OH⁻ added on the polarisation's positive face and H⁺ added on its negative one) in the cell", "series": ["A free film of wurtzite (P6₃mc) AlN with (0001) faces, 10 layers of cations thick, in a 2×2 cell, at its crystal's own lattice. What changes is what cancels the polarisation's bound charge.", "A free film of wurtzite (P6₃mc) AlN with (0001) faces, in a 2×2 cell, at its crystal's own lattice, with 3 × (OH⁻ added on the polarisation's positive face and H⁺ added on its negative one) in the cell. What changes is the thickness.", "A free film of a compound in the phase wurtzite (P6₃mc) with (0001) faces, 10 layers of cations thick, in a 2×2 cell, at its crystal's own lattice, with 3 × (OH⁻ added on the polarisation's positive face and H⁺ added on its negative one) in the cell. What changes is the compound."], "method": "Plane-wave PAW DFT in VASP 6.6.1, with static nuclei and a 600 eV cutoff, on a neutral periodic film of Al40N40H6O3 with 14 Å of vacuum and a dipole correction. It was cut from the crystal's r²SCAN+rVV10 structure (indexed on a cell of 3.102, 3.102 and 4.970 Å at 90.0°, 90.0° and 120.0°), with a face of 6.203 × 6.203 Å at 60.0°. Energies are on a 3×3 k-mesh. Levels are on a 2×2 one with Γ, which can miss a band's edge, and so are HSE06's energies, as differences from r²SCAN+rVV10's. One-shot HSE06 is HSE06's energy and levels on r²SCAN+rVV10's orbitals, without self-consistency. There is no vibrational energy, substrate or electrode. The learned potential PET-MAD, with an electrostatic term of ours, relaxed 1086 arrangements of a face on 1 cut of the crystal, with the inside held, and then 29 whole films. It also relaxed 5 starts made from the forms that like films take at another thickness or strain, in a smaller cell or in a like compound. With steps from PET-MAD, r²SCAN+rVV10 relaxed 2 structures, and this is the lowest that keeps the phase. The others ended +0.05 eV from it. No larger cell was searched, and no other phase unless this film or a like one fell into it. Its cations were cut only as they can be in the face's smallest cell. Every atom was free, with no symmetry. The other functionals' values are single points on that structure and on its crystal's. By our own marks, a film keeps its phase if at most a twentieth of its middle layers' bonds break, as few are new, and as vectors they lie within 0.28 Å of the crystal's on average. A bond that moves by over 1.2 Å counts as broken.", "known_errors": ["We have no measured energy for this sort of ending.", "The crystals' ionisation energies in HSE06, one-shot or self-consistent, against 9 from photoemission on oxides and GaN: 7% off on average (our mark is 10%), and 3 are too large in size; the changes between them are 71% off (mark 50%), and 24 of 27 go the right way. This missed our marks.", "A search with twice the effort, from another seed, found a lower form, by over 0.02 J/m², in 3 of 34 films with an ending or moved ions that keep their phase. The largest gain was 0.09 J/m², or 8% of their mean surface energy.", "The records give the forms so found, but a film with no such start may have missed as much.", "With hydrogen on the faces, the levels depend on which of several nearly tied arrangements is lowest. In 33 of our first 94 watered films with several forms, those within 0.1 eV of each other differed by over 0.5 eV in the vacuum's step, and by up to 1.9 eV, or 30% of an ionisation energy.", "In PBEsol, Quantum ESPRESSO's energies for each area differ from VASP's by 1.1% on average, in 82 of our bare films.", "On average over the 39 of our bare AlN films that had both, one-shot HSE06 differs from self-consistent HSE06 by 0.2% in the energy for each area, +0.12 eV (+1.9%) in the ionisation energy and +0.01 eV (+0.3%) in the gap."], "thickness_at_the_crystal's_density_nm": 2.48, "r²SCAN+rVV10_phase": "Of the 80 bonds that its middle has as cut, it has broken 0, and it has made 0 new. As vectors they lie 0.03 Å from the crystal's. The coordination there is 4.0. So it keeps its phase.", "energies": {"about": "The film's energy over that of its crystal and the gases, for the area of its two faces, so it's their mean. The cell takes up 3 H2O, as free molecules at 0 K.", "surface_energy_J_per_m2": {"r²SCAN+rVV10": -0.018, "r²SCAN": -0.128, "PBEsol": -0.089, "LDA": -0.201, "one-shot HSE06": -0.014}, "the_compound's_usual_phase": "wurtzite (P6₃mc)", "the_film's_energy_over_that_phase's_crystal_and_the_gases_meV_per_cation": {"r²SCAN+rVV10": -1.9, "r²SCAN": -13.3, "PBEsol": -9.3, "LDA": -20.9, "one-shot HSE06": -1.5}, "energy_of_the_change_from_the_bare_film_eV": {"for": "each pair of charges", "r²SCAN+rVV10": -5.78, "r²SCAN": -5.692, "PBEsol": -5.31, "LDA": -5.624, "methods_agree_on_the_sign": "yes"}}, "r²SCAN+rVV10_stress": {"about": "The film's stress beyond its crystal's, as the mean of its two faces. It's positive where a face would shrink, and x is along the cell's first axis.", "surface_stress_N_per_m": {"xx": 3.26, "yy": 3.42, "xy": 0.29}}, "r²SCAN+rVV10_polarisation": {"the_crystal's_bound_charge_by_formal_charges": "2.84 e on each face of the cell (136 μC/cm²), positive on the top", "opposite_charge_of_the_moved_ions_e": 3, "cations'_mean_shift_against_the_anions_along_x_y_and_the_normal_A": {"in_the_crystal": [0.0, 0.0, 0.588], "in_the_film's_middle": [0.0, 0.0, 0.615]}, "about_that_shift": "The film's is the crystal's, plus the mean change in each middle cation's offset from the centre of the 5 anions that are its nearest in the unstrained crystal.", "that_shift_in_the_middle_along_the_crystal's_as_percent_of_it": 105}, "levels_eV": {"the_top's_vacuum_over_the_bottom's": {"r²SCAN+rVV10": 2.73, "r²SCAN": 2.74, "PBEsol": 2.64, "LDA": 2.62}, "about_the_edges": "Against the vacuum beside each face. The film's own edges are its last filled and first empty levels, wherever in the film they lie. The crystal's edges are those of the bulk, placed by the mean potential at the middle layers' cations, so they leave out surface states and confinement.", "the_film's_own_edges": {"r²SCAN+rVV10": {"top": {"ionisation_energy": 5.37, "electron_affinity": 3.52}, "bottom": {"ionisation_energy": 2.63, "electron_affinity": 0.78}, "gap": 1.85}, "one-shot HSE06": {"top": {"ionisation_energy": 6.02, "electron_affinity": 3.56}, "bottom": {"ionisation_energy": 3.28, "electron_affinity": 0.81}, "gap": 2.46}}, "the_crystal's_edges": {"r²SCAN+rVV10": {"top": {"ionisation_energy": 6.44, "electron_affinity": 1.52}, "bottom": {"ionisation_energy": 3.69, "electron_affinity": -1.22}, "gap": 4.91}, "one-shot HSE06": {"top": {"ionisation_energy": 7.0, "electron_affinity": 1.4}, "bottom": {"ionisation_energy": 4.25, "electron_affinity": -1.34}, "gap": 5.6}}}, "r²SCAN+rVV10_structure": {"about": "Coordinations are Hoppe's effective ones, with their weighted bond lengths. An anion's charge is Bader's, with its hydrogens'. A face's anions are those down to 1.2 Å under its outer layer of cations.", "space_group_within_0.05_A": "P1", "its_cut_leaves_two_like_faces": false, "the_crystal": {"coordination": 4.0, "bond_A": 1.888, "bader_charge_e": 2.42, "anions": ["8 N on 4 cations at 1.89 Å, -2.42 e"]}, "layers_of_cations_from_the_top": {"coordination": [4.4, 4.0, 4.0, 4.0, 4.0, 4.0, 4.0, 4.0, 4.0, 3.9], "bond_A": [1.937, 1.877, 1.89, 1.89, 1.89, 1.89, 1.89, 1.89, 1.89, 1.876], "bader_charge_e": [2.44, 2.42, 2.41, 2.41, 2.41, 2.41, 2.41, 2.41, 2.41, 2.41]}, "spacings_between_them_A": [2.698, 2.49, 2.495, 2.495, 2.494, 2.495, 2.495, 2.495, 2.499], "their_changes_from_the_crystal's_percent": [8.6, 0.2, 0.4, 0.4, 0.4, 0.4, 0.4, 0.4, 0.6], "each_face's_anions_and_any_foreign_ones_inside": {"top": ["2 N on 4 cations at 1.91 Å, -2.37 e", "1 NH on 3 cations at 2.01 Å, -1.57 e", "1 NH2 on 2 cations at 2.02 Å, -0.82 e", "3 O on 3 cations at 1.90 Å, -1.69 e"], "bottom": ["1 N on 3 cations at 1.81 Å, -2.36 e", "3 NH on 3 cations at 1.90 Å, -1.63 e"]}, "cell_A": [[6.203, 0.0, 0.0], [3.102, 5.372, 0.0], [0.0, 0.0, 40.3]], "fractional_positions": {"H": "0.7375 0.8495 0.8262; 0.0140 0.0248 0.8239; 0.4426 0.9690 0.8225; 0.6683 0.6679 0.1738; 0.6683 0.1644 0.1738; 0.1648 0.6679 0.1738", "N": "0.5976 0.9306 0.8092; 0.9993 0.0187 0.7988; 0.3187 0.3292 0.7602; 0.3391 0.8392 0.7506; 0.6663 0.1642 0.6953; 0.1689 0.6612 0.6937; 0.1647 0.1721 0.6932; 0.6691 0.6687 0.6921; 0.8323 0.3318 0.6318; 0.3321 0.8338 0.6318; 0.8343 0.8344 0.6315; 0.3352 0.3322 0.6315; 0.6670 0.6664 0.5699; 0.1667 0.1666 0.5698; 0.1673 0.6662 0.5697; 0.6671 0.1663 0.5695; 0.3340 0.8331 0.5079; 0.8339 0.3333 0.5078; 0.8339 0.8328 0.5078; 0.3337 0.3330 0.5078; 0.1673 0.1664 0.4459; 0.6673 0.1665 0.4459; 0.1674 0.6664 0.4459; 0.6672 0.6664 0.4459; 0.8341 0.8331 0.3841; 0.3340 0.3330 0.3840; 0.8343 0.3330 0.3840; 0.3340 0.8333 0.3840; 0.1671 0.6667 0.3223; 0.6676 0.1661 0.3223; 0.6676 0.6667 0.3223; 0.1674 0.1665 0.3217; 0.3354 0.3347 0.2602; 0.3354 0.8304 0.2602; 0.8310 0.3347 0.2602; 0.8339 0.8333 0.2601; 0.1672 0.1667 0.1997; 0.6670 0.6666 0.1992; 0.6670 0.1670 0.1992; 0.1674 0.6666 0.1992", "O": "0.5132 0.5159 0.7997; 0.8549 0.7911 0.7542; 0.8329 0.3613 0.7514", "Al": "0.6384 0.1935 0.7860; 0.1998 0.6794 0.7750; 0.6397 0.6810 0.7735; 0.1435 0.1535 0.7680; 0.3323 0.3325 0.7122; 0.8381 0.8263 0.7097; 0.8298 0.3398 0.7069; 0.3352 0.8335 0.7060; 0.6654 0.1654 0.6478; 0.1670 0.6637 0.6471; 0.1666 0.1689 0.6468; 0.6679 0.6674 0.6460; 0.3329 0.8333 0.5851; 0.8332 0.3322 0.5851; 0.8340 0.8339 0.5849; 0.3345 0.3327 0.5849; 0.6672 0.6664 0.5232; 0.1671 0.1665 0.5231; 0.1673 0.6663 0.5231; 0.6672 0.1664 0.5230; 0.3340 0.8331 0.4612; 0.8340 0.3332 0.4612; 0.3339 0.3331 0.4612; 0.8340 0.8330 0.4612; 0.1675 0.1664 0.3993; 0.6674 0.1665 0.3993; 0.1676 0.6664 0.3993; 0.6674 0.6664 0.3993; 0.8341 0.8331 0.3375; 0.3337 0.3327 0.3373; 0.8348 0.3328 0.3373; 0.3337 0.8340 0.3373; 0.1691 0.6657 0.2757; 0.6663 0.1685 0.2757; 0.6663 0.6657 0.2757; 0.1673 0.1666 0.2747; 0.8338 0.8334 0.2141; 0.3276 0.3271 0.2133; 0.3276 0.8459 0.2133; 0.8463 0.3271 0.2133"}}, "run_times": ["a crystal's r²SCAN+rVV10 relaxation in VASP, with steps from PET-MAD (4 atoms): 162 s on 8 vCPUs (AMD EPYC).", "a search of the faces with the learned potential PET-MAD, 5 runs (20 to 89 atoms): 237 to 399 s each on 16 vCPUs (AMD EPYC, Intel Xeon).", "a film's r²SCAN+rVV10 relaxation in VASP, with steps from PET-MAD, 2 runs (89 atoms): 888 to 1,430 s each on 32 vCPUs (AMD EPYC, Intel Xeon).", "relaxations with the learned potential PET-MAD, 3 runs (89 atoms): 29 to 49 s each on 8 vCPUs (AMD EPYC, Intel Xeon).", "a film's single points in VASP, in r²SCAN+rVV10, r²SCAN, PBEsol and the LDA, with Bader's charges by critic2 (89 atoms): 1,742 s on 32 vCPUs (AMD EPYC).", "a film's one-shot HSE06 single point in VASP, after one in r²SCAN+rVV10 (89 atoms): 844 s on 32 vCPUs (AMD EPYC).", "a crystal's single points in VASP, in r²SCAN+rVV10, r²SCAN, PBEsol and the LDA, with Bader's charges by critic2, 3 runs (4 to 16 atoms): 78 to 229 s each on 8 vCPUs (AMD EPYC).", "a crystal's one-shot HSE06 single point in VASP, after one in r²SCAN+rVV10, 2 runs (4 to 16 atoms): 73 to 93 s each on 8 vCPUs (AMD EPYC).", "a film's r²SCAN+rVV10 relaxation in VASP, with steps from PET-MAD, 3 runs (20 atoms): 322 to 3,812 s each on 16 vCPUs (AMD EPYC).", "a film's single points in VASP, in r²SCAN+rVV10, r²SCAN, PBEsol and the LDA, with Bader's charges by critic2 (20 atoms): 4,287 s on 16 vCPUs (AMD EPYC).", "a film's r²SCAN+rVV10 single point in VASP, as a triplet (20 atoms): 1,458 s on 16 vCPUs (Intel Xeon).", "a molecule's r²SCAN+rVV10 relaxation in VASP, and its single points in the other functionals (3 atoms): 457 s on 16 vCPUs (AMD EPYC)."]}